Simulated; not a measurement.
{"material": "amorphous Ge₁₀Sb₈Te₈₂", "family": "infrared chalcogenide glasses", "design": {"base": "Te", "second": "Ge", "second_percent": 10, "third": "Sb", "third_percent": 8, "fourth": null, "fourth_percent": 0}, "nominal_atomic_percent": {"Ge": 10.0, "Sb": 8.0, "Te": 82.0}, "method": "A learned potential (a NEP) cooled 6 melts of about 100 atoms (starting temperature 1200 K) at 0.7 K/ps, under 0.3 GPa, and another, PET-MAD, annealed them. r²SCAN+rVV10 then relaxed each glass's atoms and volume at 0 K. The melts were cooled under a load, which was chosen to bring six trial glasses near their measured densities. So fast a quench leaves more disorder than a real glass has, and the composition may really crystallise or unmix. VASP then calculated the cells in r²SCAN+rVV10 at one k-point, without spin. A learned potential proposes how the ions follow a strain or a field, and directions in which it slides are pinned. That can leave one cell's modulus a fifth too high. The moduli are Voigt's averages, an upper bound. Neighbours are counted within 0.4 Å of the sum of their covalent radii but not across four-membered rings, and their means are over the atoms. The mean bond length averages each kind of bond's median. The formation energy is from the elements' crystals and molecules, with no correction. The electrons' responses are plain r²SCAN's. The spectrum is of independent electrons on a finer mesh, with the empty bands raised by HSE06's shift. Tauc's line is fitted where α is 100,000 to 400,000 per cm. The index is at 1550 nm, from that spectrum alone. The index leaves out the defects' absorption, below the Tauc gap or under 0.25 eV in r²SCAN. A nearly gapless cell's index can be a fifth from the others'.", "check_against_measurements": {"summary": "Against measurements on chalcogenide films and glasses, this method's mean error, and its root-mean-square error in a change, were: density 3% low and 4% (32 cases, and 1 with no value); Young's modulus 14% low and 20% (32 cases); index 7% high and 11% (18 cases); dielectric constant κ 4% high and 24% (8 cases, and 2 with no value); Tauc gap 22% low and 29% (27 cases). Over amorphous materials of all sorts, they were 1% high and 2% for 50 bond lengths, and 1% high and 13% for 53 coordination numbers. Between like materials the Tauc gap did no better than predicting no change. There were too few cases to judge dielectric constant κ. No formation energy or thermal conductivity was compared.", "properties": {"density": {"bar": "met", "least_change_taken_as_resolved": "10%"}, "Young's modulus": {"bar": "missed, with an error in a change of 20%, against a bar of 13% and 44% for predicting no change", "least_change_taken_as_resolved": "22%"}, "refractive index": {"bar": "missed, with an error in a change of 11%, against a bar of 3.5% and 22% for predicting no change", "least_change_taken_as_resolved": "13%"}, "mean bond length": {"bar": "missed, with an error in a change of 2.7% among films, against a bar of 2% and 22% for predicting no change", "least_change_taken_as_resolved": "4%"}, "mean coordination number": {"bar": "missed, with an error in a change of 13% (15% among films), against a bar of 10% and 69% for predicting no change", "least_change_taken_as_resolved": "17%"}}, "failed": {"Tauc gap, between like materials": "an error in a change of 29%, against a bar of 9% and 24% for predicting no change"}}, "remarks": ["Tauc's line is fitted to the cells' mean r²SCAN spectrum of independent electrons, raised by that much, where α is 100,000 to 400,000 cm⁻¹."], "density_g_per_cm3": {"mean": 5.679, "standard_error": 0.012, "cells": 6}, "youngs_modulus_gpa": {"mean": 19.46, "standard_error": 0.627, "cells": 6}, "refractive_index": {"mean": 4.788, "standard_error": 0.044, "cells": 4}, "tauc_gap_ev": {"mean": 0.526, "standard_error": 0.076, "cells": 4}, "mean_coordination": {"mean": 2.447, "standard_error": 0.014, "cells": 6}, "mean_bond_length_angstrom": {"mean": 2.8, "standard_error": 0.006, "cells": 6}, "formation_energy_ev_per_atom": {"mean": 0.085, "standard_error": 0.002, "cells": 6}, "neighbours": {"Ge": {"Ge": {"number": 0.067, "median_distance_angstrom": 2.527}, "Sb": {"number": 0.033, "median_distance_angstrom": 2.687}, "Te": {"number": 3.567, "median_distance_angstrom": 2.645}}, "Sb": {"Ge": {"number": 0.042, "median_distance_angstrom": 2.687}, "Te": {"number": 3.146, "median_distance_angstrom": 2.895}}, "Te": {"Ge": {"number": 0.435, "median_distance_angstrom": 2.645}, "Sb": {"number": 0.307, "median_distance_angstrom": 2.895}, "Te": {"number": 1.484, "median_distance_angstrom": 2.853}}}, "spectrum": {"note": "Near and below the gap it includes the defect states that so fast a quench leaves.", "photon_energy_ev": [0.5, 1.0, 1.5, 2.0, 2.5, 3.0, 3.5], "epsilon_2": [13.37, 9.821, 16.768, 21.295, 21.066, 17.054, 13.266]}, "notes_on_the_results": {"remarks": ["Cell 1 gave no response to a field. Its gap in r²SCAN is under 0.25 eV, which is too narrow for a finite field.", "Cell 2 gave no response to a field. Its ε∞ was very uneven or far too large, as a level in the gap can make it, and is left out.", "Cell 3 gave no response to a field. Its gap in r²SCAN is under 0.25 eV, which is too narrow for a finite field.", "Cell 4 gave no response to a field. Its Born charges missed their sum rule by over 0.1 e an atom, as a stalled run's can, and it is left out.", "HSE06's highest filled and lowest empty levels at Γ, which may be a defect's, lie 0.33, 0.58, 0.32, 0.68 eV apart in the cells. It puts the six levels on each side of the gap 0.27 eV further apart, on average, than r²SCAN does.", "The cells' own indices are 4.704, 4.743, 4.827, 4.920, and those cells' mean density is 5.675 g/cm³.", "These cells' mean spectrum absorbs at the index's wavelength (α is about 70,000 cm⁻¹), so that figure is the real part."]}, "run_times": ["melt and quench on a learned NEP in LAMMPS, and an anneal on PET-MAD-S 1.6, 6 runs (100 atoms): 1,245 to 1,275 s each on 4 vCPUs (AMD EPYC).", "r²SCAN+rVV10 relaxation in VASP, 6 runs (100 atoms): 1,326 to 2,856 s each on 16 vCPUs (AMD EPYC, Intel Xeon).", "r²SCAN response to a field in VASP, with no result, 2 runs: 110 to 136 s each on 16 vCPUs (AMD EPYC).", "r²SCAN+rVV10 elastic constants in VASP, 6 runs (100 atoms): 870 to 1,764 s each on 16 vCPUs (AMD EPYC, Intel Xeon).", "HSE06 levels in VASP, 4 runs (100 atoms): 185 to 264 s each on 16 vCPUs (AMD EPYC, Intel Xeon).", "r²SCAN optical spectrum in VASP, 4 runs (100 atoms): 463 to 821 s each on 16 vCPUs (AMD EPYC, Intel Xeon).", "r²SCAN response to a field in VASP, 2 runs (100 atoms): 4,736 to 5,676 s each on 16 vCPUs (AMD EPYC, Intel Xeon).", "r²SCAN+rVV10 force constants in VASP (100 atoms): 657 s on 16 vCPUs (AMD EPYC)."]}